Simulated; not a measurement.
{"formula": "In(OH)3", "space_group": "R-3", "property": "relaxed structure and ground state", "method": {"name": "LAK", "program": "VASP 6.6.1", "in_general": "The crystal is relaxed with density functional theory in VASP, a plane-wave PAW code, using LAK, a meta-GGA functional, with spin. DFT starts from a learned potential's guess (PET-MAD or PET-OMat) where that lies near the starting structure, and from the starting structure too where the guess goes far. A few collinear magnetic orders are tried wherever a moment survives, and the relaxation keeps the starting symmetry unless such an order lowers it. All this is at 0 K, for perfectly ordered crystals, without zero-point energy, spin–orbit coupling, a Hubbard U or long-range dispersion forces. VASP gives the energies, forces and stresses, and our own optimiser moves the atoms and the cell, with the stress corrected for the finite cutoff.", "caveats": ["The real crystal is cubic, with each H in one of two places at random. This is an ordered model of it."]}, "structure": {"cell": {"a": 11.435, "c": 6.92}, "sites": [["In", "3a", 0, 0, 0], ["In", "9e", 0.5, 0, 0], ["O", "18f", 0.0084, 0.1626, 0.1763], ["O", "18f", 0.052, 0.273, 0.6016], ["H", "18f", 0.0212, 0.5977, 0.6518], ["H", "18f", 0.0709, 0.8805, 0.7387]], "relaxed_in": "LAK", "starting_structure": "a calculated one from the Materials Project", "before_relaxation": {"space_group": "R-3", "cell": {"a": 11.299, "c": 6.842}, "sites": [["In", "3a", 0, 0, 0], ["In", "9e", 0.5, 0, 0], ["O", "18f", 0.0059, 0.1628, 0.1761], ["O", "18f", 0.0541, 0.2744, 0.6059], ["H", "18f", 0.0256, 0.6002, 0.6485], ["H", "18f", 0.0758, 0.8808, 0.7379]]}}, "values": {"volume_Å3_per_atom": 9.33, "density_g_per_cm3": 4.22, "formation_energy_eV_per_atom": -1.452, "band_gap_eV": 3.61, "least_direct_gap_eV": 3.69, "magnetic_order": "none"}, "notes_on_the_results": {"notes": ["Relaxed In(OH)₃: space group R-3, 28 atoms in the primitive cell, 9.33 Å³ per atom, 4.22 g/cm³", "Neighbours: In1 has 6 O at 2.19 Å [InO₆ octahedron]. In2 has 6 O (4 at 2.18 and 2 at 2.21 Å) [InO₆ octahedron, angles 86 to 94°]. O1 has 1 H at 0.98 Å and 2 In at 2.18 and 2.19 Å (In–O–In 135°). O2 has 1 H at 0.98 Å and 2 In at 2.18 and 2.21 Å (In–O–In 133°). H1 has 1 O at 0.98 Å, and faces 1 O at 1.92 Å (O–H···O 177°). H2 has 1 O at 0.98 Å, and faces 1 O at 1.77 Å (O–H···O 173°).", "Formation energy: −1.452 eV per atom, from tetragonal In (space group I4/mmm), O₂ molecules and H₂ molecules.", "Magnetism: no moments survive from a start with parallel spins.", "Band gap (LAK): 3.61 eV, indirect, from the zone-boundary point k = (0, 1, 0.5) to Γ. The least direct gap is 3.69 eV, at Γ. Here k is in the reciprocal axes of the conventional cell."]}, "run_times": {"this_calculation": ["The learned potential PET-MAD, first guess at the structure, which DFT may not use (28 atoms): 15 s on 4 vCPUs (AMD EPYC).", "VASP, LAK single point (28 atoms, 3×3×3 k-mesh, spin-polarised, light settings): 8.3 min on 4 vCPUs (AMD EPYC).", "VASP, LAK single point (28 atoms, 80 k-points): 3.2 min on 16 vCPUs (Intel Xeon).", "The learned potential PET-OMat, finite-difference Hessian to precondition DFT's relaxation (28 atoms): 11 s on 4 vCPUs (Intel Xeon).", "VASP, LAK relaxation (28 atoms, 3×3×3 k-mesh, 3 steps): 4.4 min on 16 vCPUs (Intel Xeon).", "VASP, LAK single point with band energies (28 atoms, 32 k-points, bands at 47 k-points): 6.9 min on 16 vCPUs (Intel Xeon).", "Together these used 4.4 vCPU-hours."]}}